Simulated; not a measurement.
{"formula": "GeTe", "space_group": "R3m", "property": "shifts of the vibrations at Γ with pressure", "method": {"name": "harmonic modes at Γ, from force constants by displacements in r²SCAN+rVV10, in cells with 2% less and more volume, with the shape and atoms relaxed", "program": "The DFT code, with our own scripts for the modes and their slopes", "known_error": "In our tests on 14 insulators without moments, half of 62 measured slopes, all under 10 cm⁻¹ per GPa, were met within 0.4, and nine in ten within 1.1."}, "notes": ["A Grüneisen parameter is −d ln ν/d ln V, and a slope is that times the frequency over the bulk modulus, both at zero pressure and 0 K.", "In our tests, two codes' Grüneisen parameters differed by up to 0.15 for lines above 170 cm⁻¹, and mostly by up to 0.4 for those from 90 to 150, and none under 90 was compared. For a line near 90 cm⁻¹ that pressure softens fast, they were −5.9 and −4.4.", "Polar modes are taken at their transverse frequencies.", "The values leave out spin–orbit coupling.", "The remaining notes are on the crystal's structure and ground state.", "A real form can lie above another if it is made at high pressure or temperature. DFT can also misrank two forms, as r²SCAN puts rutile above anatase, and hcp Co above bcc.", "Without spin–orbit coupling, a narrow gap in r²SCAN+rVV10 of a compound of Sb, Te, Hg or Tl can be too wide as well as too narrow."], "caution": "The crystal's structure or ground state is in some doubt; see the notes after the results.", "values": {"highest_mode_slope_cm-1_per_GPa": -5.4, "highest_mode_gruneisen_parameter": -1.3, "least_gruneisen_parameter_of_modes_from_50_cm-1": -2.4, "modes": [{"frequency_cm-1": 98, "symmetry": "E", "allowed_in": "Raman and infrared", "gruneisen_parameter": -2.4, "slope_cm-1_per_GPa": -6.5, "kinetic_energy_and_motion": "Ge 64%, Te 36%"}, {"frequency_cm-1": 151, "symmetry": "A1", "allowed_in": "Raman and infrared", "gruneisen_parameter": -1.3, "slope_cm-1_per_GPa": -5.4, "kinetic_energy_and_motion": "Ge 64%, Te 36%"}], "bulk_modulus_GPa": 36, "percent_change_of_axes_for_1_percent_of_volume": {"a": 0.17, "c": 0.66}}, "measured": ["The measured highest Raman-active phonon that isn't an LO mode is about 127 cm⁻¹, by Raman scattering (quoted by Hase et al., arXiv:1011.3624, 2010).", "Another published value of the highest Raman-active phonon that isn't an LO mode is 122 cm⁻¹, at 300 K, by Raman scattering, on a film (Andrikopoulos et al., arXiv:cond-mat/0602167, 2006).", "A measured frequency includes anharmonicity, which a harmonic one leaves out, and a mode that the measurement doesn't see can lie higher.", "Measured: bulk modulus 36.7 GPa (resonant ultrasound spectroscopy at room temperature).", "Measured: bulk modulus 49.9 GPa."], "structure": {"cell": {"a": 4.172, "c": 10.811}, "sites": [["Ge", "3a", 0, 0, 0], ["Te", "3a", 0, 0, 0.4677]], "relaxed_in": "r²SCAN+rVV10", "starting_structure": "a calculated one from the Materials Project"}, "ground_state": {"method": "r²SCAN+rVV10", "program": "dft", "energy_above_hull_meV_per_atom": 24, "magnetic_order": "none"}, "notes_on_the_results": {"notes": ["A separate calculation of its harmonic spectrum, by frozen waves, found no imaginary mode at its own wavevectors.", "The remaining notes are on the crystal's structure and ground state.", "The crystal lies 24 meV per atom above another structure of this formula, one from Alexandria in space group R-3m, whose strongest bonds, judged by their lengths, form layers."]}, "run_times": {"this_property": ["r²SCAN+rVV10 relaxation in a fixed cell, 5 runs (2 atoms, 9×9×9 k-mesh): from 6 s (1 step) to 18 s (3 steps) on 4 vCPUs (AMD EPYC), summing to 51 s.", "r²SCAN+rVV10 finite-difference Γ-point phonons with their ground state, 3 runs (2 atoms, 9×9×9 k-mesh): 21 to 25 s each on 16 vCPUs, summing to 68 s.", "Together these used 22 vCPU-minutes."]}}